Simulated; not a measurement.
{"formula": "Sr3Cu2TaO9", "space_group": "P-3m1", "property": "orbital make-up of the electronic states", "method": {"name": "r²SCAN, with Löwdin's projections of the states", "program": "our DFT code", "known_error": "In our tests on 61 crystals, our DFT code and VASP agreed within 0.05 eV on a centre and 1 point on a share nine times in ten, but another choice of orbitals often changes a share by 10 to 60% of itself, and typically moves a centre by 0.1 eV, or by 0.3 for an early metal's d and 0.7 for a metal's p."}, "notes": ["Our DFT code projects the states on free atoms' orbitals, made orthogonal by Löwdin's method, and our own script averages over energy, so counts and shares are approximate.", "A shell's centre is the mean energy of the middle 80% of its filled states, over all its element's atoms, and its marks are the means around their 10% and 90% points. Its count includes its share of the bonds, so a formally empty shell has one too.", "What a shell has below the lowest energy that is counted, as in the 2s bands of N, O and F, is left out, so its count can be short.", "Energies are from the Fermi level, and states are counted down to −12 eV. A shell may have gaps between its marks, so its centre is a mean and needn't be a level. Weight in a distant band can pull a mark far out, and the centre too.", "Densities of states are of both spins, and are converged to about 5%, except beside narrow peaks and in dips. Those at the Fermi level are averaged over about 0.1 eV, so beside a steep edge they take in its tail.", "The rest of the states lies in shells that aren't named, such as most elements' outer s, or in no orbital, as between the atoms. Most metals' empty p shells aren't projected on, so their neighbours' counts and shares take in part of that weight.", "The empty d shell of Sr is projected on for the shares, and not for the counts.", "The d shell of Sr is wide enough to take in part of the neighbours' states, so its weight at the Fermi level can be too high.", "These states are calculated without spin–orbit coupling, which would split Ta 5d.", "The remaining notes are on the crystal's structure and ground state.", "Without a U, r²SCAN can turn an insulating oxide or halide with moments into a metal.", "r²SCAN can give a metal moments that are too large, or that the real one lacks, and can choose the wrong order."], "structure": {"cell": {"a": 5.504, "c": 6.756}, "sites": [["Sr", "1a", 0, 0, 0], ["Sr", "2d", "1/3", "2/3", 0.3143], ["Cu", "2d", "1/3", "2/3", 0.8376], ["Ta", "1b", 0, 0, 0.5], ["O", "3e", 0.5, 0, 0], ["O", "6i", 0.1674, 0.8326, 0.6686]], "relaxed_in": "r²SCAN", "starting_structure": "a calculated one from the Alexandria database"}, "values": {"filled_shells": {"Cu 3d": {"electrons_per_atom": 8.9, "centre_eV": -3.47, "lower_mark_eV": -5.2, "upper_mark_eV": -0.9}, "Ta 5d": {"electrons_per_atom": 2.5, "centre_eV": -3.96, "lower_mark_eV": -5.5, "upper_mark_eV": -2.3}, "O 2p": {"electrons_per_atom": 5.1, "centre_eV": -2.3, "lower_mark_eV": -5.1, "upper_mark_eV": -0.5}}, "states_at_the_fermi_level_per_eV_per_atom": 0.36, "mean_states_per_eV_per_atom_in_ranges_from_the_fermi_level": {"−1.5 to 0 eV": 1.03, "−0.3 to 0 eV": 0.66, "0 to 0.3 eV": 0.22, "0 to 1.5 eV": 0.15}, "shares_at_the_fermi_level_percent": {"O 2p": 75, "Cu 3d": 20, "Ta 5d": 1, "Sr 4d": 1, "the rest": 4}, "states_at_the_fermi_level_per_eV_per_atom_of_its_element": {"Sr 4d": 0.01, "Cu 3d": 0.54, "Ta 5d": 0.038, "O 2p": 0.46}}, "ground_state": {"method": "r²SCAN", "program": "our DFT code", "energy_above_hull_meV_per_atom": 73, "magnetic_order": "antiferromagnetic"}, "notes_on_the_results": {"notes": ["Within 1.5 eV of the Fermi level the density of states, per eV and atom and averaged over about 0.1 eV, is highest (1.79) at −1.00 eV. It stays above half of that from −1.18 to −0.53 eV. Within 1.5 eV of the Fermi level it is lowest (0.011) at +0.40 eV."]}, "run_times": {"this_property": ["Our DFT code, r²SCAN single point with density of states, 2 runs (30 atoms, 192 k-points, 980-point k-mesh for the density of states, spin-polarised): 41 s each on 16 vCPUs (AMD EPYC).", "Of these, the runs added for the analysis of the shells (methods run: r²SCAN) used 11 vCPU-minutes.", "Of these, the runs added for the analysis of the Fermi level (methods run: r²SCAN) used 11 vCPU-minutes.", "A calculation may also rest on runs that weren't added for it."]}}